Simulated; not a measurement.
{"formula": "CuPtGaO4", "space_group": "Imma", "property": "relaxed structure and formation energy", "method": {"name": "r²SCAN+U (U = 3 eV on Cu)", "program": "our DFT code", "known_error": "On oxides, oxysalts and halides of mono- and divalent Cu in our tests, each left out of the fit of its elements' energies, it missed measured formation enthalpies by 0.02 eV per atom on average. Its competing phases and elements may have used any of our builds. Put on one zero, their energies agreed within 0.13 meV per atom in nine of ten, but about one magnetic run in fifty ended in another state."}, "notes": ["The values with spin–orbit coupling rest on a further run, with no atom moved. All the others leave it out. In our tests on six compounds, our DFT code and VASP differed by 0.01 eV per atom on average in the coupling's effect on the formation energy.", "The hull is built from a list of measured and predicted phases of these elements, in the same method. Most of those were relaxed by a learned potential and then loosely by DFT, which in a few left the potential's cell as it was.", "The energies of the metals with a U, and of O₂, F₂ and Cl₂, each have a shift that is fitted to measured formation enthalpies.", "A label such as O1 counts that element's sites, in the structure's order.", "Our list of phases has no other structure of this formula, so none was compared.", "r²SCAN+U puts Cu's and Ag's filled d levels too high, so such a compound's gap is typically 0.8 to 1.5 eV too narrow, and can close."], "values": {"formation_energy_eV_per_atom": -1.214, "energy_above_hull_meV_per_atom": 49, "band_gap_eV": 0.92, "gap_is_direct": false, "least_direct_gap_eV": 1.13, "density_g_per_cm3": 8.38, "volume_Å3_per_atom": 11.11, "magnetic_order": "none", "formation_energy_with_spin_orbit_eV_per_atom": -1.225, "band_gap_with_spin_orbit_eV": 0.96, "least_direct_gap_with_spin_orbit_eV": 1.16, "dimensions_of_bonding": 3, "is_polar": false, "nearest_neighbours_Å": {"Ga–O": 1.99, "Pt–O": 2.04, "Cu–O": 2.05}, "neighbours": {"Cu": "4 O (2 at 2.05 and 2 at 2.09 Å) [CuO₄ tetrahedron, angles 102 to 118°]", "Pt": "6 O at 2.04 Å [PtO₆ octahedron, angles 81 to 99°]", "Ga": "6 O (4 at 1.99 and 2 at 2.01 Å) [GaO₆ octahedron, angles 84 to 96°]", "O1": "2 Ga at 1.99 Å, 1 Pt at 2.04 Å and 1 Cu at 2.05 Å", "O2": "1 Ga at 2.01 Å, 2 Pt at 2.04 Å and 1 Cu at 2.09 Å"}, "shortest_distances_of_other_pairs_Å": {"Ga–Ga": 2.95, "Pt–Ga": 3.02, "Pt–Pt": 3.09, "Cu–Pt": 3.45, "Cu–Cu": 3.5, "Cu–Ga": 3.55}, "lowest_mixture_of_other_formulas": [{"formula": "Ga2O3", "space_group": "C2/m", "share_of_atoms": 0.357, "formation_energy_eV_per_atom": -2.176, "structure_is_from": "the Materials Project"}, {"formula": "CuPt3O6", "space_group": "Cmmm", "share_of_atoms": 0.357, "formation_energy_eV_per_atom": -0.741, "structure_is_from": "OQMD"}, {"formula": "CuO", "space_group": "C2/c", "share_of_atoms": 0.143, "formation_energy_eV_per_atom": -0.813, "structure_is_from": "the Materials Project"}, {"formula": "CuPtO2", "space_group": "Pmna", "share_of_atoms": 0.143, "formation_energy_eV_per_atom": -0.738, "structure_is_from": "the Materials Project"}], "energy_above_that_mixture_meV_per_atom": 49}, "structure": {"cell": {"a": 5.894, "b": 6.17, "c": 8.554}, "sites": [["Cu", "4e", 0, 0.25, 0.6397], ["Pt", "4a", 0, 0, 0], ["Ga", "4c", 0.25, 0.25, 0.25], ["O", "8h", 0, 0.0346, 0.2369], ["O", "8i", 0.2246, 0.25, 0.0151]], "relaxed_in": "r²SCAN+U (U = 3 eV on Cu)", "before_relaxation": {"source": "a calculated one from the Alexandria database", "space_group": "Imma", "cell": {"a": 5.979, "b": 6.24, "c": 8.616}, "sites": [["Cu", "4e", 0, 0.25, 0.6356], ["Pt", "4a", 0, 0, 0], ["Ga", "4c", 0.25, 0.25, 0.25], ["O", "8h", 0, 0.0324, 0.2393], ["O", "8i", 0.2286, 0.25, 0.0127]]}}, "notes_on_the_results": {"notes": ["DFT reaches this structure both by itself and after a learned potential has taken the relaxation's first steps. No distortion of lower symmetry was looked for, except any that an order of spins or orbitals brings, so the crystal may be unstable against one.", "Through its 4 O, Cu shares corners with 6 Pt and 6 Ga. Through its 6 O, Pt shares edges with 2 Pt and 4 Ga, and corners with 6 Cu. Through its 6 O, Ga shares edges with 4 Pt and 2 Ga, and corners with 6 Cu.", "The formation energy is relative to Cu's fitted energy, fcc Pt, α-Ga and O₂'s fitted energy.", "No lower state came from starting with parallel or opposed spins.", "Occupations of the d shells' natural orbitals, out of 1 for each spin, with U = 3 eV on Cu: Cu, 0.99 × 2, 0.98 × 2, 0.97 in both spins.", "The band gap is indirect, from a point near k = (0, 0.28, 0) to the zone-boundary point k = (0, 0, 1). The least direct gap lies at the zone-boundary point k = (0, 0, 1). Here k is in the reciprocal axes of the conventional cell."]}, "run_times": {"relaxation_and_ground_state": ["The learned potential PET-MAD, first guess at the structure, which DFT may not use (14 atoms): 18 s on 4 vCPUs (AMD EPYC).", "Our DFT code, r²SCAN+U single point, 7 runs (14 atoms): from 9 s (4×4×4 k-mesh, spin-polarised) to 32 s (288 k-points) on 4 vCPUs, summing to 2.5 min.", "Our DFT code, r²SCAN+U relaxation (14 atoms, 5×5×5 k-mesh, 6 steps): 15 s on 16 vCPUs (Intel Xeon).", "Our DFT code, r²SCAN+U relaxation (14 atoms, 4×4×4 k-mesh, 5 steps): 21 s on 4 vCPUs (Intel Xeon).", "Our DFT code, r²SCAN+U single point with band energies (14 atoms, 288 k-points, bands at 154 k-points): 16 s on 16 vCPUs (Intel Xeon).", "Our DFT code, r²SCAN+U single point with band energies, 2 runs (14 atoms, 288 k-points): 42 s (bands at 11 k-points) and 43 s (bands at 20 k-points) on 4 vCPUs (Intel Xeon).", "Our DFT code, r²SCAN+U+SOC single point with band energies (14 atoms, 72 k-points, bands at 12 k-points): 9 s on 16 vCPUs (Intel Xeon).", "Together these used 29 vCPU-minutes."]}}